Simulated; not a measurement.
{"formula": "Ba2PdSi3", "space_group": "Fmmm", "property": "electric field gradients and quadrupole couplings", "method": {"name": "r²SCAN", "program": "our DFT code", "known_error": "In our tests on 74 crystals, 83 quadrupole couplings of various elements lay typically 10% from the measured ones, and within 25% four times in five, though small ones can be far off."}, "notes": ["The gradients are for atoms at rest. Vzz is the tensor's principal value of largest size. A coupling is the size of eQVzz/h, for the isotope's tabulated quadrupole moment Q (Stone, IAEA, INDC(NDS)-0833, 2021). A site's number counts its element's sites in the structure's order.", "The gradient at Pd is what is left of large parts that cancel. In our repeats of gradients over 0.3 × 10²¹ V/m² that passed our other checks, our DFT code's and VASP's sizes differed by over a quarter at 3 of 36 sites of Pd and 12 of 55 of Pt."], "caution": "Some of these results are doubtful; see the notes after them.", "values": {"sites": {"Ba1": {"Vzz_1e21_V_per_m2": -10.7, "asymmetry": 0.07, "Vzz_axis": "along b", "isotope": "137Ba", "quadrupole_coupling_size_MHz": 61.0, "highest_NQR_line_MHz": 30.5}, "Ba2": {"Vzz_1e21_V_per_m2": -9.04, "asymmetry": 0.31, "Vzz_axis": "along b", "isotope": "137Ba", "quadrupole_coupling_size_MHz": 51.6, "highest_NQR_line_MHz": 26.2}, "Pd": {"Vzz_1e21_V_per_m2": 16.3, "asymmetry": 0.02, "isotope": "105Pd", "quadrupole_coupling_size_MHz": 260, "highest_NQR_line_MHz": 78.0}, "Si1": {"Vzz_1e21_V_per_m2": -1.67, "asymmetry": 0.48}, "Si2": {"Vzz_1e21_V_per_m2": -1.73, "asymmetry": 0.33}}}, "structure": {"cell": {"a": 8.462, "b": 9.975, "c": 14.617}, "sites": [["Ba", "8f", 0.25, 0.25, 0.25], ["Ba", "8h", 0, 0.2465, 0], ["Pd", "8i", 0, 0, 0.1669], ["Si", "8i", 0, 0, 0.3352], ["Si", "16n", 0.2466, 0, 0.4176]], "relaxed_in": "r²SCAN", "starting_structure": "a calculated one from the Open Quantum Materials Database"}, "ground_state": {"method": "r²SCAN", "program": "our DFT code", "energy_above_hull_meV_per_atom": 0, "magnetic_order": "none"}, "notes_on_the_results": {"notes": ["At Pd, Si1 and Si2, a coarser mesh of k-points may change the gradient by up to a quarter, or by 0.04 × 10²¹ V/m² where it is small."]}, "run_times": {"this_property": ["Our DFT code, r²SCAN single point with electric field gradients, 2 runs (12 atoms): 8 s (288 k-points) and 13 s (720 k-points) on 16 vCPUs (AMD EPYC)."]}}